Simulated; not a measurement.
{"formula": "NbCo7", "space_group": "Fm-3m", "property": "orbital make-up of the electronic states", "method": {"name": "r²SCAN, with Löwdin's projections of the states", "program": "our DFT code", "known_error": "In our tests on 61 crystals, our DFT code and VASP agreed within 0.05 eV on a centre and 1 point on a share nine times in ten, but another choice of orbitals often changes a share by 10 to 60% of itself, and typically moves a centre by 0.1 eV, or by 0.3 for an early metal's d and 0.7 for a metal's p."}, "notes": ["Our DFT code projects the states on free atoms' orbitals, made orthogonal by Löwdin's method, and our own script averages over energy, so counts and shares are approximate.", "A shell's centre is the mean energy of the middle 80% of its filled states, over all its element's atoms, and its marks are the means around their 10% and 90% points. Its count includes its share of the bonds, so a formally empty shell has one too.", "Energies are from the Fermi level, and states are counted down to −12 eV, or −17 for Nb 4d. A shell may have gaps between its marks, so its centre is a mean and needn't be a level. Weight in a distant band can pull a mark far out, and the centre too.", "Densities of states are of both spins, and are converged to about 5%, except beside narrow peaks and in dips. Those at the Fermi level are averaged over about 0.1 eV, so beside a steep edge they take in its tail.", "The rest of the states lies in shells that aren't named, such as most elements' outer s, or in no orbital, as between the atoms. Most metals' empty p shells aren't projected on, so their neighbours' counts and shares take in part of that weight.", "The remaining notes are on the crystal's structure and ground state.", "r²SCAN puts the magnetic metals Cr, Fe and Co too low in energy beside many of their compounds, so one that has been made can seem unstable, most of all where that element is among its competing phases.", "r²SCAN can give a metal moments that are too large, or that the real one lacks, and can choose the wrong order."], "structure": {"cell": {"a": 7.173}, "sites": [["Nb", "4a", 0, 0, 0], ["Co", "4b", 0.5, 0.5, 0.5], ["Co", "24d", 0, 0.25, 0.25]], "relaxed_in": "r²SCAN", "starting_structure": "a guess, made by putting other elements into a known structure and scaling its cell"}, "values": {"filled_shells": {"Nb 4d": {"electrons_per_atom": 4.4, "centre_eV": -3.83, "lower_mark_eV": -5.7, "upper_mark_eV": -1.2}, "Co 3d": {"electrons_per_atom": 7.8, "centre_eV": -2.75, "lower_mark_eV": -4.7, "upper_mark_eV": -1.0}}, "states_at_the_fermi_level_per_eV_per_atom": 0.73, "mean_states_per_eV_per_atom_in_ranges_from_the_fermi_level": {"−1.5 to 0 eV": 1.05, "−0.3 to 0 eV": 0.56, "0 to 0.3 eV": 1.0, "0 to 1.5 eV": 1.19}, "shares_at_the_fermi_level_percent": {"Co 3d": 87, "Nb 4d": 4, "the rest": 9}, "states_at_the_fermi_level_per_eV_per_atom_of_its_element": {"Nb 4d": 0.21, "Co 3d": 0.73}}, "ground_state": {"method": "r²SCAN", "program": "our DFT code", "energy_above_hull_meV_per_atom": 124, "magnetic_order": "ferromagnetic"}, "notes_on_the_results": {"notes": ["Within 1.5 eV of the Fermi level the density of states, per eV and atom and averaged over about 0.1 eV, is highest (1.84) at −1.15 eV. Within 1.5 eV of the Fermi level it is lowest (0.53) at −0.25 eV."]}, "run_times": {"this_property": ["Our DFT code, r²SCAN single point with density of states (8 atoms, 9×9×9 k-mesh, 16×16×16 k-mesh for the density of states, spin-polarised): 29 s on 16 vCPUs (AMD EPYC)."]}}